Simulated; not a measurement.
{"formula": "Tl3GeTe3", "space_group": "P-1", "property": "refractive index and optical absorption", "method": {"name": "r²SCAN+rVV10 by independent particles, moved to HSE06's gap, without excitons, local fields, phonons or spin–orbit coupling", "program": "dft", "known_error": "In our tests on 54 crystals with direct gaps over 1.2 eV, it missed the refractive index measured below the gap by 3% on average, while Abbe numbers were about a quarter too high, and absorption near the edge was often only half the measured."}, "notes": ["If p, d or f levels of Tl and Te form a band edge, spin–orbit coupling mixes them, which can brighten a weak or forbidden transition, though not one that parity forbids, and can shrink the spread between polarisations.", "The onsets share the error of HSE06's gap. In our tests on 150 semiconductors to which it gave 1 to 4 eV, HSE06 missed the measured gap by 0.3 eV on average, and was up to about 1 eV too narrow in ionic ones.", "Coordinates of k are in the reciprocal axes of the conventional cell.", "The remaining notes are on the crystal's structure and ground state.", "Without spin–orbit coupling, a narrow gap in r²SCAN+rVV10 of a compound of Sb, Te, Hg or Tl can be too wide as well as too narrow.", "With spin–orbit coupling a gap in r²SCAN+rVV10 is usually too narrow, so it needn't be nearer the real one than the gap without."], "caution": "Some of these results are doubtful; see the notes after them.", "structure": {"cell": {"a": 9.477, "b": 9.712, "c": 10.528, "alpha": 89.39, "beta": 83.5, "gamma": 79.01}, "sites": [["Tl", "2i", 0.01, 0.3824, 0.3579], ["Tl", "2i", 0.141, 0.2232, 0.9129], ["Tl", "2i", 0.1843, 0.7155, 0.2374], ["Tl", "2i", 0.3082, 0.8501, 0.8418], ["Tl", "2i", 0.4029, 0.0408, 0.3564], ["Tl", "2i", 0.4023, 0.4343, 0.6547], ["Ge", "2i", 0.0778, 0.9818, 0.5859], ["Ge", "2i", 0.4076, 0.4272, 0.0151], ["Te", "2i", 0.0825, 0.0712, 0.2115], ["Te", "2i", 0.1853, 0.208, 0.594], ["Te", "2i", 0.1841, 0.5627, 0.9163], ["Te", "2i", 0.2858, 0.7701, 0.524], ["Te", "2i", 0.3671, 0.3818, 0.2573], ["Te", "2i", 0.5034, 0.1957, 0.8909]], "relaxed_in": "r²SCAN+rVV10", "starting_structure": "a calculated one from the Materials Project"}, "values": {"refractive_index_at_long_wavelengths": 3.54, "electronic_permittivity": 12.5, "refractive_index_at_589_nm": 4.34, "refractive_index_at_589_nm_by_polarisation": {"at 32° from a": 3.95, "at 50° from c": 4.39, "at 37° from b": 4.66}, "birefringence_at_long_wavelengths": 0.131, "birefringence_at_589_nm": 0.709, "abbe_number": null, "onset_of_direct_absorption_at_1_per_μm_eV": 1.35, "onset_above_band_gap_eV": 0.32, "onset_of_direct_absorption_at_10_per_μm_eV": 1.7, "direct_absorption_at_589_nm_per_μm": 21, "efficiency_of_an_ideal_solar_cell_0.5_μm_thick_by_direct_absorption_percent": 24.2}, "ground_state": {"method": "r²SCAN+rVV10", "program": "dft", "energy_above_hull_meV_per_atom": 0, "magnetic_order": "none"}, "notes_on_the_results": {"notes": ["Every transition is moved up by 0.25 eV, which makes the least direct gap 1.06 eV, as in HSE06. The band gap in HSE06 is 1.02 eV, and without phonons nothing is absorbed between the two.", "The transition across r²SCAN+rVV10's least direct gap, at the zone-boundary point k = (0, 0.5, −0.5), is forbidden or nearly so: its Kane energy 2|p|²/m is under 0.01 eV. The first transition at that point whose mean Kane energy is 1 eV or more lies 0.98 eV higher.", "Some polarisation reaches 1 per μm at 1.27 eV, and at 1.43 eV all of them do, a spread of 0.16 eV. The first polarisation lies at 22° from b and the last at 16° from c, 71° apart.", "Up to 8 eV, the mean ε₂, smoothed by 0.1 eV, has a peak of 18 at 3.3 eV.", "Light of 589 nm lies above the direct gap, so the index there is the real part of a complex one, which we haven't tested and which can change fast with the wavelength. The mean index rises by 0.0742 from 656 to 486 nm, for an Abbe number of 45.0, which doesn't count, since the crystal absorbs at or near those wavelengths.", "Sunlight (AM1.5G) offers 46.9 mA/cm² above the band gap of 1.02 eV, of which a film 500 nm thick on a mirror, with no reflection at its front, absorbs 36.2. With only the radiative loss of a perfect absorber with that gap, a film's efficiency would be 24.2%.", "Spin–orbit coupling, which is left out, narrows the least direct gap by 0.13 eV, and may move the onsets by as much.", "The remaining notes are on the crystal's structure and ground state.", "The ground state's band edges weren't searched for again with spin–orbit coupling, so its gap with that may be too wide."]}, "run_times": {"this_property": ["HSE06 single point with band energies (28 atoms, 6 k-points, bands at 9 k-points): 49 s on 32 vCPUs (AMD EPYC).", "r²SCAN+rVV10 single point with independent-particle optics (28 atoms, 48 k-points, 363 bands, k·p interpolation between the k-points): 2.5 min on 16 vCPUs (AMD EPYC).", "r²SCAN+rVV10 single point with independent-particle optics (28 atoms, 48 k-points, 1 k-point for the optics, 46 empty bands): 75 s on 16 vCPUs (AMD EPYC).", "Together these used 87 vCPU-minutes."]}}